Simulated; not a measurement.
{"formula": "LiLaSn2", "space_group": "Cmcm", "property": "Mössbauer parameters", "of": {"nucleus": "119Sn"}, "method": {"name": "r²SCAN", "program": "dft", "known_error": "In our tests its isomer shifts missed 27 measured ones by 0.12 mm/s on average, and its splittings were typically a quarter off, and too large for tin(II)."}, "notes": ["The parameters are for atoms at rest. Velocities are for the γ ray of 23.87 keV. The splitting has the sign of eQVzz, for the excited level's tabulated quadrupole moment Q of −132 mb (Stone, IAEA, INDC(NDS)-0833, 2021). A site's number counts its element's sites in the structure's order.", "The isomer shift is against CaSnO₃ or SnO₂, from the density at the nucleus by a straight line that is fitted to the measured shifts of 27 sites. How well it ranks similar crystals hasn't been tested.", "Spin–orbit coupling is left out, which can move the gradients at and beside Sn. In our tests it moved some heavy elements' by next to nothing, and Bi's in Bi₂Se₃ by over half.", "Where the asymmetry is near 1, the signs and Vzz's axis say little."], "values": {"sites": {"Sn1": {"isomer_shift_mm_per_s": 1.9, "quadrupole_splitting_mm_per_s": 1.05, "Vzz_1e21_V_per_m2": -11.1, "asymmetry": 0.94, "Vzz_axis": "along a"}, "Sn2": {"isomer_shift_mm_per_s": 2.09, "quadrupole_splitting_mm_per_s": 1.92, "Vzz_1e21_V_per_m2": -23.2, "asymmetry": 0.11, "Vzz_axis": "along b"}}, "mean_isomer_shift_mm_per_s": 2.0}, "structure": {"cell": {"a": 4.615, "b": 19.304, "c": 4.542}, "sites": [["Li", "4c", 0, 0.1758, 0.25], ["La", "4c", 0, 0.3935, 0.25], ["Sn", "4c", 0, 0.0435, 0.25], ["Sn", "4c", 0, 0.7495, 0.25]], "relaxed_in": "r²SCAN", "starting_structure": "a calculated one from the Materials Project"}, "ground_state": {"method": "r²SCAN", "program": "dft", "energy_above_hull_meV_per_atom": 0, "magnetic_order": "none"}, "notes_on_the_results": {"notes": ["By Löwdin's projections, Sn1's valence shell holds 1.36 s and 3.00 p electrons, of which the p orbital along the axis of Vzz holds 1.14 electrons, and the two across it 0.93 each on average; Sn2's valence shell holds 1.47 s and 3.09 p electrons, of which the p orbital along the axis of Vzz holds 1.26 electrons, and the two across it 0.91 each on average. These counts move charge from anions to cations, so they compare only between sites with like neighbours, and to about 0.03 electron. In our tests such counts followed large changes of a gradient, but not always those of about 10%. In a few test crystals an s electron was worth about +3.6 mm/s of shift, and a p electron −0.4."]}, "run_times": {"this_property": ["r²SCAN single point with electric field gradients, 2 runs (8 atoms): 10 s (896 k-points) and 19 s (1,872 k-points) on 16 vCPUs (AMD EPYC).", "r²SCAN single point (8 atoms, 448 k-points): 24 s on 4 vCPUs (AMD EPYC).", "Together these used 9.3 vCPU-minutes."]}}